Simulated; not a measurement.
{"molecule": "Rh(allyl)(CO)2", "what": "The cross section and rate for the ionisation of (allyl)dicarbonylrhodium by electrons, with its polarisability, in the gas", "formula": "C5H5O2Rh", "ligands": {"allyl": "allyl", "CO": "carbonyl"}, "about": "Each species is calculated as one molecule in vacuum, in its lowest form found. Molecules are chosen to fill series, and some have never been made.", "series": ["The ions of M(allyl)(CO)2, in the gas", "The ions of Rh(CO)2X, in the gas", "The ions of Rh(allyl)(CO)ₙ, in the gas"], "method": {"structure": "The lowest form found of the neutral, a singlet, from starts that the learned potential OrbMol-v2 proposed. It was relaxed in ωB97X-D3(BJ), in PySCF.", "cross_section": "The binary-encounter-Bethe (BEB) model of Kim and Rudd (Phys. Rev. A 50, 3954), a formula with no fitted constant, on the binding and kinetic energies of Hartree–Fock orbitals from PySCF 2.15.1. Those are in def2-TZVP. The level with the largest share (98%) of the orbital that ωB97X-D3(BJ)'s ion lacks is moved to ωB97M-V's vertical ionisation energy, as is any that lies above that, and the others keep Hartree–Fock's energies, which are often too deep. The rates depend strongly on those levels, so they're rougher than the peak. It's the total over all the ions that a collision gives, but leaves out excitation followed by autoionisation. Orbitals of like energies are listed together. Atoms beyond Ne have that basis uncontracted, and SBKJC core potentials, after Huo and Kim (Chem. Phys. Lett. 319, 576). Ionisation from those cores is left out.", "on_G₀W₀'s_levels": "The same sum, on ωB97X-D3(BJ)'s orbitals in that basis, with their binding energies from PySCF's G₀W₀ (density-fitted, by analytic continuation), and with no level moved. Each estimates a band of the photoelectron spectrum, without spin–orbit coupling, though beyond about 20 eV a real band often breaks up into satellites. Levels that DFT puts deeper than 40 eV only keep DFT's energies, and are marked so. A level's make-up is Löwdin's, in the free atoms' orbitals.", "dipole_and_polarisability": "ωB97M-V without its VV10 term, in PySCF, with all electrons in x2c-TZVPPall and diffuse functions. The polarisability is the electronic part alone, from the dipole in small static fields."}, "checks_against_measurements": ["On 1 measured peak cross section of a transition metal's compound, BEB on Hartree–Fock's levels is off by 0.30 Å² (2.0%), but that is too few to judge. BEB on G₀W₀'s levels is off by 9.7%.", "The rates, and the cross sections away from the peak, aren't checked.", "On 23 measured first photoelectron bands of transition metals' compounds (mostly closed shells), G₀W₀ is off by a mean of 0.25 eV (2.6%) and at most 0.7 eV, which passes the limit of 5% that was set beforehand. Their deeper levels aren't checked.", "On 16 measured polarisabilities (of hydrides, halides, three metallocenes and OsO4), ωB97M-V is off by a mean of 0.31 Å³ (3.6%), which passes the limit of 6% that was set beforehand, as do its trends. It had no case like this one, so this counts as unchecked."], "vertical_ionisation_energy_eV": {"ωB97M-V": 7.98, "PBE0-D3(BJ)": 8.03, "r²SCAN-D4": 8.16, "B2GP-PLYP-D3(BJ)": 8.31, "CCSD(T)": 8.16}, "Hartree–Fock_orbitals_[binding_eV,kinetic_eV,electrons]": [[9.5, 36.4, 2], [9.6, 63.9, 2, "moved to the ionisation energy"], [10.5, 64.9, 2], [10.8, 70.5, 2], [11.2, 63.2, 2], [12.4, 38.8, 2], [14.7, 32.3, 4], [16.3, 32.3, 2], [17.4, 52.1, 8], [17.6, 52.0, 2], [18.2, 40.0, 4], [21.0, 33.5, 2], [22.0, 68.2, 4], [25.2, 38.0, 2], [29.8, 39.7, 2], [41.0, 77.6, 4], [64.0, 64.7, 6], [101.4, 43.2, 2], [307.5, 436.0, 10], [562.0, 794.4, 4]], "BEB_cross_section_Å²": {"8 eV": 0.00319, "10 eV": 0.353, "12 eV": 1.15, "15 eV": 2.72, "20 eV": 5.84, "30 eV": 11.3, "50 eV": 16.2, "70 eV": 17.6, "100 eV": 17.6, "200 eV": 14.6, "500 eV": 8.91, "1000 eV": 5.49}, "its_peak": {"eV": 84, "Å²": 17.8}, "BEB_rate_coefficient_for_Maxwellian_electrons_m³_per_s": {"kT = 2 eV": {"value": 6e-16, "with_the_methods'_highest_and_lowest_ionisation_energies": [5.4e-16, 6e-16]}, "kT = 3 eV": {"value": 4e-15, "with_the_methods'_highest_and_lowest_ionisation_energies": [3.8e-15, 4e-15]}, "kT = 5 eV": {"value": 2.3e-14, "with_the_methods'_highest_and_lowest_ionisation_energies": [2.2e-14, 2.3e-14]}, "kT = 10 eV": {"value": 1.2e-13, "with_the_methods'_highest_and_lowest_ionisation_energies": [1.1e-13, 1.2e-13]}}, "on_G₀W₀'s_levels": {"G₀W₀_levels_[binding_eV,kinetic_eV,electrons,make-up]": [[7.9, 64.3, 2, "80% Rh 4d"], [8.9, 68.6, 4, "83% Rh 4d"], [9.5, 40.0, 2, "68% C 2p"], [9.6, 64.2, 2, "67% Rh 4d"], [11.7, 35.2, 2, "75% C 2p"], [13.7, 33.6, 4, "60% C 2p, 30% H 1s"], [15.1, 33.4, 2, "67% C 2p, 23% H 1s"], [15.6, 54.1, 8, "55% O 2p, 28% C 2p"], [15.7, 50.4, 2, "31% C 2p, 29% O 2p"], [15.8, 50.7, 2, "57% O 2p, 33% C 2p"], [16.8, 30.4, 2, "59% C 2p, 24% H 1s"], [18.8, 69.6, 2, "49% O 2p, 21% C 2s"], [18.9, 49.2, 4, "26% C 2s, 22% C 2p"], [22.0, 39.2, 2, "48% C 2s, 24% C 2p"], [25.6, 40.4, 2, "66% C 2s"], [34.6, 78.8, 4, "57% O 2s"], [56.2, 65.2, 4, "99% Rh 4p", "DFT's"], [56.9, 64.8, 2, "98% Rh 4p", "DFT's"], [89.8, 43.8, 2, "95% Rh 4s", "DFT's"], [281.4, 435.5, 10, "99% C 1s", "DFT's"], [525.1, 793.7, 4, "100% O 1s", "DFT's"]], "BEB_cross_section_Å²": {"8 eV": 0.00819, "10 eV": 0.639, "12 eV": 1.83, "15 eV": 3.78, "20 eV": 7.9, "30 eV": 14.2, "50 eV": 19.4, "70 eV": 20.8, "100 eV": 20.5, "200 eV": 16.8, "500 eV": 10.1, "1000 eV": 6.22}, "its_peak": {"eV": 79, "Å²": 20.9}, "BEB_rate_coefficient_for_Maxwellian_electrons_m³_per_s": {"kT = 2 eV": 9e-16, "kT = 3 eV": 5.7e-15, "kT = 5 eV": 3.1e-14, "kT = 10 eV": 1.5e-13}, "agreement": "Its first level, at 7.94 eV, is 1% below ωB97M-V's vertical ionisation energy without its spin–orbit shift. Its peak is 17% above that on Hartree–Fock's levels, and its rate at kT = 3 eV is 44% above theirs."}, "in_ωB97M-V": {"dipole_moment_D": 1.98, "mean_polarisability_Å³": 15.0}, "atoms_in_ωB97X-D3(BJ)_Å": "Rh 0.000 0.000 0.000; C 1.221 -0.852 1.580; C 2.021 -0.677 0.430; C 1.606 -1.218 -0.806; H 1.471 -0.307 2.493; H 0.680 -1.796 1.726; H 2.782 0.112 0.432; H 1.094 -2.189 -0.829; H 2.151 -0.952 -1.715; C -1.238 0.882 1.130; O -1.973 1.407 1.828; C -0.788 0.455 -1.662; O -1.246 0.717 -2.673", "run_times": ["ωB97X-D3(BJ) relaxations of a neutral species, with its vibrations, and its single points in four functionals and with spin–orbit coupling, and its ions at that structure, its Hartree–Fock orbitals and its dipole in small fields, in PySCF (13 atoms): 613 s on 8 vCPUs (AMD EPYC).", "ωB97X-D3(BJ) single points of a neutral and its cation, with the neutral's Hartree–Fock orbitals and G0W0 levels, in PySCF (13 atoms): 88 s on 8 vCPUs (AMD EPYC)."]}